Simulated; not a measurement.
{"material": "amorphous SiO₂/largely crystalline HfO₂ with an oxide layer of 75% Sr and 25% Tc", "family": "dipole layers between amorphous silica and largely crystalline hafnia", "design": {"dopant": "Tc", "codopant": "Sr", "share": 75}, "added_cations_1e14_per_cm2": {"Sr": 5.44, "Tc": 1.81}, "method": "Learned potentials made this structure. NEP89 quenched the two films, and PET-MAD relaxed them, and then, with every mass set to 25 u, melted the middle of the stack at 5000 K, held it at 3200 K for 4.5 ps, cooled it to 1400 K in 9 ps and then to 100 K, and relaxed it. r²SCAN at 500 eV (PAW, Γ point, dipole correction) then relaxed it for up to 12 steps, towards 0.12 eV/Å. Atoms tagged 0 stayed where the potentials put them, and those tagged 2 moved as one body. The undoped stacks' and crystalline oxides' values were calculated beforehand in the DFT code, with the same PAW files. A threshold shift is the vacuum step of a blank, which is the same stack with a layer of HfO₂, less this stack's. In trials with Tc alone, no chain of bonds joined the silica to the hafnia in 8 of 11 cells. The shift of such a cell is that of two separate faces with the oxide between them, and not of a bonded gate stack.", "check_against_measurements": "This method missed its check: for six elements, differences between mean shifts were 0.32 V off, where 0.25 was allowed and predicting no change gives 0.44. That supports a large change's direction, and not its size. The other quantities are unchecked. Measured with Sr alone, in other stacks: the most negative of five caps of unknown dose (Kirsch et al., Applied Physics Letters, 2008), whose shifts were 0.25 to 0.6 V in size (Sivasubramani et al., VLSI Symposium 2007). No measured shift was compared for Tc.", "limits": "There is no silicon channel, gate metal or fixed charge, and the layer was put at the interface by hand. The potentials have no explicit long-range electrostatics. PET-MAD's energies favour large dipoles more than r²SCAN's do, so it probably exaggerates differences between layers. The slab's free faces can set its gap. The melt's height is fixed by an assumed volume for each oxide, which the added thickness mostly repeats.", "note": "This is one small glass. Its step scatters from glass to glass by 0.6 to 1.2 V, depending on the layer, so only the mean of many is a prediction. A state's shares are as the DFT code divides it among the atoms, and another division would give other shares.", "zero_of_the_shifts": "The blank only adds HfO₂ to HfO₂, which should shift nothing, yet its vacuum step lies 0.26 ± 0.05 V from that of the stack with no layer, for an unknown cause. So the zero of these shifts is unsure by about that much, and those from the blank were mostly more negative than the measured ones.", "threshold_shift_of_all_cells_V": {"mean": -0.883, "standard_error": 0.09, "cells": 110, "mean_from_the_stack_with_no_layer": -0.602}, "r2SCAN": {"vacuum_step_hafnia_less_silica_eV": -0.586, "slab_gap_eV": 1.179, "highest_filled_state_shares": {"Si": 0.05, "O": 0.94, "Hf": 0.0, "Tc": 0.0, "Sr": 0.01}, "lowest_empty_state_shares": {"Si": 0.0, "O": 0.47, "Hf": 0.02, "Tc": 0.5, "Sr": 0.0}, "threshold_shift_V": -0.922, "largest_force_left_eV_per_angstrom": 0.119, "dopants": {"Sr": {"effective_coordination_number": 5.13, "oxygen_bond_angstrom": 2.511, "share_of_its_oxygens_on_Si": 0.71, "share_of_its_oxygens_on_Hf": 0.25}, "Tc": {"effective_coordination_number": 4.32, "oxygen_bond_angstrom": 1.761, "share_of_its_oxygens_on_Si": 0.0, "share_of_its_oxygens_on_Hf": 0.56}}, "Si_O_Si_bridges": 42, "oxygens_on_one_Si": 12, "O_O_bonds": 0}, "structure_from_the_learned_potentials": {"cell_angstrom": [10.5, 10.5, 30.0], "elements": "Si O O O O O O Si O Si O O Si O Si Si O O O O O O O Si O Si Si Si O Si O O Si O Si O O O Si Si O O O O O O Si Si O O O O O O Si Si O O O O O Si Si O O O O Si O Si O Si O Hf Hf O Hf Hf Hf O O Hf Hf O O Hf Hf O Hf O O O O O O O Hf O Hf Hf O O O Hf O O O O O O Hf O O Hf O O O Hf O O O Hf O O O Hf O Hf O O O O O O O Hf Hf O Hf Hf O O O O O O Tc O Sr O Sr Tc O O Sr O O Sr O O Sr Sr O O O", "tags": "000101010101000101100110101010011100000101101001111000110010110010111110122221212221221211212122211112212211221111111222222112211121212112212111111111111111111111111", "positions_angstrom": [[4.192, 7.309, 6.344], [10.113, 2.678, 7.02], [5.676, 0.878, 5.222], [3.738, 5.096, 12.357], [7.445, 2.252, 6.727], [4.31, 7.69, 12.281], [2.158, 2.069, 6.498], [5.178, 8.999, 11.775], [2.629, 6.923, 6.116], [10.308, 3.645, 12.89], [1.363, 6.406, 8.444], [2.29, 6.678, 10.893], [7.486, 5.762, 8.678], [6.693, 7.176, 8.565], [5.198, 10.013, 6.041], [8.738, 0.216, 9.848], [8.448, 8.192, 6.477], [10.317, 7.246, 10.528], [7.424, 5.234, 12.736], [10.499, 6.681, 6.077], [5.989, 3.708, 5.354], [3.236, 3.076, 10.727], [1.711, 8.923, 9.64], [3.377, 1.341, 7.294], [10.171, 10.365, 10.333], [1.363, 6.176, 6.817], [9.575, 9.072, 14.887], [5.959, 2.256, 6.104], [4.611, 10.478, 11.937], [1.162, 3.162, 7.18], [6.44, 9.789, 7.062], [6.54, 3.084, 11.495], [1.198, 7.33, 9.798], [7.778, 0.275, 11.156], [8.837, 1.728, 7.324], [5.156, 6.067, 5.984], [8.263, 9.516, 8.88], [6.666, 4.734, 7.724], [5.213, 7.354, 9.182], [7.673, 4.21, 11.473], [4.788, 8.552, 5.438], [3.329, 2.692, 13.367], [4.735, 6.137, 10.123], [4.737, 2.256, 7.204], [7.335, 0.8, 13.697], [1.644, 3.34, 8.735], [6.424, 5.077, 6.13], [7.739, 10.117, 12.73], [0.024, 10.231, 15.596], [1.273, 4.129, 12.275], [7.633, 5.104, 10.115], [8.926, 6.031, 7.995], [8.643, 1.626, 8.932], [3.774, 10.405, 6.71], [2.871, 3.715, 12.253], [8.129, 5.045, 14.206], [4.245, 7.67, 7.941], [7.83, 5.786, 5.629], [5.312, 8.694, 10.136], [1.404, 4.589, 6.493], [9.199, 3.602, 11.682], [1.162, 9.98, 10.786], [8.938, 6.659, 6.484], [8.978, 0.225, 6.712], [10.486, 2.305, 13.715], [2.813, 1.052, 8.791], [1.366, 9.412, 12.247], [2.206, 2.203, 9.814], [1.628, 1.125, 10.883], [3.782, 6.416, 11.428], [6.637, 8.91, 12.552], [8.029, 9.513, 7.27], [6.377, 4.343, 19.008], [9.489, 1.466, 24.352], [4.241, 9.3, 23.251], [0.742, 7.861, 24.775], [5.99, 1.465, 24.352], [0.526, 2.847, 18.881], [9.489, 6.716, 24.35], [9.777, 9.605, 18.809], [2.491, 8.183, 22.958], [7.739, 9.303, 23.254], [2.491, 6.712, 24.348], [9.392, 4.16, 18.969], [0.737, 5.42, 24.717], [0.74, 4.049, 23.249], [9.424, 5.42, 20.6], [7.735, 5.422, 24.724], [2.455, 0.454, 20.738], [0.68, 9.756, 21.196], [7.741, 2.615, 24.778], [7.787, 6.678, 20.693], [5.99, 2.935, 22.962], [2.418, 9.98, 18.98], [7.741, 7.864, 24.778], [4.24, 7.861, 24.776], [7.739, 4.052, 23.252], [1.707, 8.389, 16.961], [8.376, 8.094, 19.386], [5.795, 0.475, 20.615], [7.913, 9.483, 20.86], [2.49, 2.933, 22.957], [4.238, 2.612, 24.776], [3.81, 8.316, 19.398], [7.735, 0.173, 24.726], [9.478, 0.213, 22.767], [9.249, 1.663, 18.992], [5.408, 9.833, 18.879], [0.743, 2.611, 24.776], [2.486, 0.208, 22.766], [2.478, 5.189, 20.467], [7.818, 4.167, 21.138], [7.323, 7.588, 17.837], [7.68, 2.907, 19.477], [2.395, 7.031, 19.933], [5.613, 9.61, 16.371], [7.601, 1.518, 20.961], [0.741, 9.299, 23.25], [9.489, 8.187, 22.963], [5.985, 0.212, 22.766], [0.737, 0.17, 24.719], [4.24, 4.05, 23.249], [2.487, 5.458, 22.765], [4.152, 1.524, 20.673], [4.251, 4.489, 21.079], [5.99, 6.713, 24.351], [5.984, 5.462, 22.764], [6.037, 5.458, 20.57], [0.899, 1.728, 20.465], [8.141, 9.222, 15.651], [4.241, 0.17, 24.722], [7.682, 3.673, 14.871], [5.991, 8.186, 22.963], [3.917, 1.124, 17.082], [9.478, 5.462, 22.765], [6.821, 7.818, 15.992], [9.495, 0.361, 20.602], [9.49, 2.937, 22.963], [2.49, 1.463, 24.349], [0.84, 10.064, 17.596], [4.24, 5.419, 24.721], [0.975, 1.578, 17.445], [5.182, 7.051, 19.915], [0.687, 4.465, 21.123], [3.089, 9.333, 15.0], [1.843, 4.378, 18.724], [3.329, 7.846, 15.799], [6.258, 1.526, 18.827], [1.89, 0.723, 13.699], [9.155, 9.437, 13.295], [5.503, 1.406, 10.263], [5.472, 0.561, 17.344], [4.151, 9.47, 21.112], [10.253, 7.651, 15.022], [0.496, 7.091, 12.777], [2.374, 6.551, 15.2], [9.784, 4.934, 13.85], [5.77, 2.566, 13.819], [6.527, 1.544, 16.387], [7.753, 6.325, 15.119], [8.872, 1.656, 15.405], [0.468, 6.349, 17.077], [4.922, 7.39, 15.131], [4.038, 7.661, 17.441], [9.942, 6.856, 19.297]]}, "structure_after_r2SCAN": {"cell_angstrom": [10.5, 10.5, 30.0], "elements": "Si O O O O O O Si O Si O O Si O Si Si O O O O O O O Si O Si Si Si O Si O O Si O Si O O O Si Si O O O O O O Si Si O O O O O O Si Si O O O O O Si Si O O O O Si O Si O Si O Hf Hf O Hf Hf Hf O O Hf Hf O O Hf Hf O Hf O O O O O O O Hf O Hf Hf O O O Hf O O O O O O Hf O O Hf O O O Hf O O O Hf O O O Hf O Hf O O O O O O O Hf Hf O Hf Hf O O O O O O Tc O Sr O Sr Tc O O Sr O O Sr O O Sr Sr O O O", "tags": "000101010101000101100110101010011100000101101001111000110010110010111110122221212221221211212122211112212211221111111222222112211121212112212111111111111111111111111", "positions_angstrom": [[4.192, 7.309, 6.344], [10.113, 2.678, 7.02], [5.676, 0.878, 5.222], [3.622, 5.103, 12.321], [7.445, 2.252, 6.727], [4.207, 7.685, 12.242], [2.158, 2.069, 6.498], [5.006, 9.029, 11.739], [2.629, 6.923, 6.116], [10.181, 3.686, 12.922], [1.363, 6.406, 8.444], [2.247, 6.724, 10.822], [7.486, 5.762, 8.678], [6.693, 7.176, 8.565], [5.198, 10.013, 6.041], [8.611, 0.237, 9.866], [8.448, 8.192, 6.477], [10.237, 7.154, 10.529], [7.271, 5.218, 12.76], [10.499, 6.681, 6.077], [5.989, 3.708, 5.354], [3.112, 3.04, 10.769], [1.469, 8.959, 9.608], [3.377, 1.341, 7.294], [9.93, 10.347, 10.585], [1.363, 6.176, 6.817], [9.336, 9.151, 14.645], [5.959, 2.256, 6.104], [4.357, 10.473, 11.826], [1.162, 3.162, 7.18], [6.44, 9.789, 7.062], [6.404, 3.157, 11.432], [1.095, 7.329, 9.774], [7.493, 0.331, 11.044], [8.837, 1.728, 7.324], [5.156, 6.067, 5.984], [8.263, 9.516, 8.88], [6.666, 4.734, 7.724], [5.213, 7.354, 9.182], [7.572, 4.236, 11.467], [4.788, 8.552, 5.438], [3.18, 2.735, 13.392], [4.712, 6.126, 10.107], [4.737, 2.256, 7.204], [7.106, 1.003, 13.57], [1.644, 3.34, 8.735], [6.424, 5.077, 6.13], [7.487, 10.278, 12.65], [-0.172, 10.263, 15.346], [1.142, 4.175, 12.284], [7.618, 5.151, 10.133], [8.926, 6.031, 7.995], [8.643, 1.626, 8.932], [3.774, 10.405, 6.71], [2.731, 3.733, 12.259], [8.018, 5.116, 14.22], [4.245, 7.67, 7.941], [7.83, 5.786, 5.629], [5.284, 8.686, 10.133], [1.404, 4.589, 6.493], [9.08, 3.622, 11.715], [0.972, 9.976, 10.81], [8.938, 6.659, 6.484], [8.978, 0.225, 6.712], [10.345, 2.366, 13.768], [2.813, 1.052, 8.791], [1.271, 9.413, 12.252], [2.133, 2.176, 9.799], [1.437, 1.118, 10.786], [3.716, 6.413, 11.374], [6.41, 9.029, 12.622], [8.029, 9.513, 7.27], [5.781, 4.598, 18.655], [8.881, 1.652, 24.015], [3.633, 9.485, 22.914], [0.134, 8.046, 24.438], [5.382, 1.65, 24.016], [-0.103, 2.992, 18.537], [8.881, 6.901, 24.014], [9.271, 9.766, 18.483], [1.883, 8.368, 22.622], [7.131, 9.488, 22.917], [1.883, 6.898, 24.011], [8.781, 4.323, 18.633], [0.129, 5.605, 24.381], [0.132, 4.234, 22.912], [8.826, 5.567, 20.269], [7.127, 5.608, 24.388], [1.859, 0.678, 20.44], [0.085, 9.951, 20.854], [7.133, 2.8, 24.441], [7.224, 6.852, 20.368], [5.382, 3.12, 22.626], [1.946, 10.22, 18.689], [7.133, 8.049, 24.442], [3.632, 8.046, 24.44], [7.131, 4.238, 22.915], [1.408, 8.402, 16.866], [7.868, 8.261, 19.094], [5.158, 0.689, 20.279], [7.363, 9.655, 20.526], [1.882, 3.118, 22.62], [3.63, 2.797, 24.44], [3.195, 8.468, 19.083], [7.127, 0.359, 24.39], [8.87, 0.399, 22.43], [8.597, 1.83, 18.597], [4.819, 10.026, 18.525], [0.135, 2.796, 24.439], [1.878, 0.394, 22.429], [1.877, 5.33, 20.15], [7.193, 4.336, 20.794], [6.773, 7.797, 17.564], [7.039, 3.112, 19.103], [1.816, 7.171, 19.627], [5.252, 9.699, 16.033], [6.98, 1.696, 20.584], [0.133, 9.484, 22.913], [8.881, 8.373, 22.626], [5.377, 0.398, 22.43], [0.129, 0.356, 24.383], [3.632, 4.236, 22.913], [1.879, 5.644, 22.428], [3.54, 1.761, 20.396], [3.662, 4.68, 20.735], [5.382, 6.898, 24.014], [5.376, 5.647, 22.428], [5.442, 5.681, 20.246], [0.266, 1.913, 20.133], [7.923, 9.322, 15.458], [3.633, 0.355, 24.385], [7.599, 3.776, 14.965], [5.383, 8.371, 22.626], [3.449, 1.16, 16.542], [8.87, 5.648, 22.429], [6.521, 7.953, 15.686], [8.893, 0.557, 20.257], [8.882, 3.122, 22.626], [1.882, 1.649, 24.013], [0.417, 10.113, 17.359], [3.632, 5.604, 24.384], [0.374, 1.656, 17.171], [4.613, 7.346, 19.76], [0.084, 4.614, 20.795], [2.747, 9.216, 14.813], [1.23, 4.517, 18.394], [3.032, 7.76, 15.641], [5.55, 1.769, 18.474], [1.731, 0.766, 13.726], [8.924, 9.624, 13.117], [5.32, 1.465, 10.278], [4.994, 0.659, 16.982], [3.539, 9.692, 20.775], [9.98, 7.719, 14.774], [0.517, 7.031, 12.749], [2.026, 6.476, 15.086], [9.665, 5.001, 13.855], [5.623, 2.854, 13.807], [6.106, 1.658, 16.103], [7.605, 6.422, 15.075], [8.642, 1.661, 15.421], [0.028, 6.39, 16.824], [4.62, 7.315, 14.963], [3.722, 7.598, 17.272], [9.409, 7.001, 19.002]]}, "run_times": ["melt and quench of 2 cells with the learned potential PET-MAD, 64 runs (165 atoms): 2,570 to 5,866 s each on 4 vCPUs (AMD EPYC, Intel Xeon).", "r²SCAN relaxation, 127 runs (165 atoms): 171 to 1,228 s each on 16 vCPUs (AMD EPYC, Intel Xeon).", "HSE06 single point, 4 runs (165 atoms): 699 to 2,235 s each on 16 vCPUs (AMD EPYC, Intel Xeon)."]}